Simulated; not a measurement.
{"series": "on β-Si₃N₄(0001) with 6.0 NH₂ and 6.0 NH per nm²: first SiH₂I₂ binds at N–H and loses I as HI; and in this step the radical NH₂ replaces the grafted group's L, which leaves as a radical", "what_changes": "which ligand L reacts", "about": "These values are gathered from the members' own records, and the series may have further members that aren't given here. A pair of members is compared in the methods that have both. The methods disagree on it if two put it in opposite orders, each by more than any stated margin, and it's otherwise too close to tell if one is within that margin. Signs are counted likewise. A percentage is null where the mean size is within the margin. Agreement between methods doesn't show that they're right.", "quantities": [{"quantity": "the reaction energy, in eV", "methods_and_checks": [{"for": ["H"], "about": "Plane-wave PAW DFT on slabs in VASP 6.6.1, with no zero-point terms. A learned potential proposed the structures, r²SCAN+rVV10 converged them, and any other method is a single point on those. This sort of step hasn't been checked against measurements. Where 17 of our saddles' energies from the gas were set against experiments, mostly for small molecules on silicon and metals, r²SCAN+rVV10 was off by 0.38 eV on average (70% of their mean size), and too low in 16. On the same structures the error was 0.30 eV (55%) in rev-vdW-DF2, 0.28 eV (51%) in RPBE. These checks, and any counts of repeated searches, are from calculations in our DFT code, another code. On our DFT code's structures for 81 cases, VASP's barriers and energies differed from that code's by a mean 0.016 eV in r²SCAN+rVV10 (1.4% of their mean size), by 0.009 eV or less in HSE06-D3(BJ) and RPBE (under 1%), and by 0.031 eV in rev-vdW-DF2 (3%). In the 38 quickest of 64 cases that were repeated whole, r²SCAN+rVV10's values differed by a median 0.013 eV (1%). But three of those searches ended with another path or site, and had values up to fourfold, or 1.5 eV, apart. RPBE has no dispersion term, so can put a state that dispersion binds, as it does a large adsorbed molecule, far too high. The methods' agreement is therefore also counted without it."}, {"for": ["I"], "about": "Plane-wave PAW DFT on slabs in VASP 6.6.1, with no zero-point terms. A learned potential proposed the structures, r²SCAN+rVV10 converged them, and any other method is a single point on those. This sort of step hasn't been checked against measurements. Where 17 of our saddles' energies from the gas were set against experiments, mostly for small molecules on silicon and metals, r²SCAN+rVV10 was off by 0.38 eV on average (70% of their mean size), and too low in 16. On the same structures the error was 0.30 eV (55%) in rev-vdW-DF2, 0.28 eV (51%) in RPBE. These checks, and any counts of repeated searches, are from calculations in our DFT code, another code. On our DFT code's structures for 81 cases, VASP's barriers and energies differed from that code's by a mean 0.016 eV in r²SCAN+rVV10 (1.4% of their mean size), by 0.009 eV or less in HSE06-D3(BJ) and RPBE (under 1%), and by 0.031 eV in rev-vdW-DF2 (3%). In the 38 quickest of 64 cases that were repeated whole, r²SCAN+rVV10's values differed by a median 0.013 eV (1%). But three of those searches ended with another path or site, and had values up to fourfold, or 1.5 eV, apart. RPBE has no dispersion term, so can put a state that dispersion binds, as it does a large adsorbed molecule, far too high. The methods' agreement is therefore also counted without it. A value “on a cluster” is a hybrid's on the slab, corrected to the named method on a cluster that is cut from it, and so isn't independent of that hybrid's."}], "members": [{"member": "H", "r²SCAN+rVV10": -0.72, "HSE06-D3(BJ)": -0.82, "rev-vdW-DF2": -0.7, "RPBE": -0.43}, {"member": "I", "note": "Its own record lists a doubt.", "r²SCAN+rVV10": -0.9, "CCSD(T) on a cluster": -1.01, "HSE06-D3(BJ)": -0.85, "rev-vdW-DF2": -0.98, "RPBE": -0.94, "ωB97M-V on a cluster": -1.1}], "agreement": {"margin": 0.03, "all methods but RPBE and CCSD(T) on a cluster and ωB97M-V on a cluster": {"on_each_member's_sign": {"agree": 2, "disagree": 0}, "on_each_pair's_order": {"agree": 0, "disagree": 0, "too_close_to_tell": 1}}, "all methods": {"on_each_member's_sign": {"agree": 2, "disagree": 0}, "on_each_pair's_order": {"agree": 0, "disagree": 0, "too_close_to_tell": 1}}, "HSE06-D3(BJ) against r²SCAN+rVV10": {"on_each_member's_sign": {"agree": 2, "disagree": 0}, "on_each_pair's_order": {"agree": 0, "disagree": 0, "too_close_to_tell": 1}, "mean_difference": -0.025, "mean_absolute_difference_as_percent_of_the_mean_size": 9.3, "mean_absolute_difference_in_changes_between_members_as_percent_of_their_mean_size": 83.3}, "rev-vdW-DF2 against r²SCAN+rVV10": {"on_each_member's_sign": {"agree": 2, "disagree": 0}, "on_each_pair's_order": {"agree": 1, "disagree": 0}, "mean_difference": -0.03, "mean_absolute_difference_as_percent_of_the_mean_size": 6.2, "mean_absolute_difference_in_changes_between_members_as_percent_of_their_mean_size": 55.6}, "RPBE against r²SCAN+rVV10": {"on_each_member's_sign": {"agree": 2, "disagree": 0}, "on_each_pair's_order": {"agree": 1, "disagree": 0}, "mean_difference": 0.125, "mean_absolute_difference_as_percent_of_the_mean_size": 20.4, "mean_absolute_difference_in_changes_between_members_as_percent_of_their_mean_size": 183.3}}}]}